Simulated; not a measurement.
{"formula": "ZrAl", "space_group": "Cmcm", "property": "Raman spectrum", "method": {"name": "harmonic modes at Γ, from force constants by perturbation theory in r²SCAN", "program": "The DFT code, with our own scripts for the modes and their symmetries", "known_error": "In our tests on 8 metals, half of 23 measured Raman lines were met within 2.1%, but three were 13 to 15% off."}, "notes": ["The lines' areas aren't calculated.", "The k-points can move a metal's low modes far: in our tests a denser mesh raised one by half in one metal, and made a large imaginary one real in another."], "caution": "Some of these results are doubtful; see the notes after them.", "structure": {"cell": {"a": 3.369, "b": 10.904, "c": 4.274}, "sites": [["Zr", "4c", 0, 0.1592, 0.25], ["Al", "4c", 0, 0.4289, 0.25]], "relaxed_in": "r²SCAN", "starting_structure": "a calculated one from the Materials Project"}, "values": {"lines_allowed_by_symmetry": 6, "strongest_line_cm-1": null, "strongest_line_percent_of_area": null, "strongest_line_efficiency_1e-9_per_cm_per_sr": null, "total_efficiency_1e-9_per_cm_per_sr": null, "lines": [{"frequency_cm-1": 130, "symmetry": "B3g", "kinetic_energy_and_motion": "Zr 95%"}, {"frequency_cm-1": 143, "symmetry": "B1g", "kinetic_energy_and_motion": "Zr 81%, Al 19%"}, {"frequency_cm-1": 160, "symmetry": "Ag", "kinetic_energy_and_motion": "Zr 96%"}, {"frequency_cm-1": 249, "symmetry": "B1g", "kinetic_energy_and_motion": "Al 81%, Zr 19%"}, {"frequency_cm-1": 331, "symmetry": "Ag", "kinetic_energy_and_motion": "Al 96%"}, {"frequency_cm-1": 395, "symmetry": "B3g", "kinetic_energy_and_motion": "Al 95%"}], "optical_modes_by_where_symmetry_allows_them": {"Raman": "2Ag + 2B1g + 2B3g", "infrared": "B1u + B2u + B3u"}}, "ground_state": {"method": "r²SCAN", "program": "dft", "energy_above_hull_meV_per_atom": 22, "magnetic_order": "none"}, "notes_on_the_results": {"notes": ["In r²SCAN the crystal has no gap, so any laser would be in resonance.", "A separate calculation of its harmonic spectrum, by frozen waves, found no imaginary mode at its own wavevectors.", "The remaining notes are on the crystal's structure and ground state.", "Learned potentials relaxed some other structures of this formula and put them higher, and DFT didn't calculate them, so one may still be lower."]}, "run_times": {"this_property": ["r²SCAN DFPT Γ-point phonons with their ground state (4 atoms, 2,560 k-points): 2.1 min on 16 vCPUs (AMD EPYC)."]}}